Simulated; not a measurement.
{"formula": "Tl3Sr2CeSe6", "space_group": "C2/m", "property": "plasma frequency and Fermi velocity", "method": {"name": "r²SCAN+rVV10", "program": "The DFT code and BoltzTraP2 26.3.1", "known_error": "In our tests on 28 metals, its plasma frequencies missed the measured ones by 13% in the median and were mostly too high, most of all in the magnets Fe and FeSn, at 1.7 and 2.6 times the measured."}, "notes": ["BoltzTraP2 interpolated the bands from 476 irreducible k-points. The sums over the Fermi surface are at 300 K, without spin–orbit coupling. The plasma frequency is Drude's, unscreened. All electrons are taken to have one mean free path λ, which isn't calculated. Correlations that make electrons heavier are left out.", "Where Ce's 4f states lie at the Fermi level, their correlation can make the real velocity and plasma frequency far lower.", "The remaining notes are on the crystal's structure and ground state.", "r²SCAN leaves the 4f electron of trivalent Ce at the Fermi level, which can make an insulator a metal. A partly filled 4f shell has several states in r²SCAN, and a calculation can end in one that is up to 0.1 eV per atom above the lowest."], "values": {"plasma_frequency_eV": 1.62, "rms_fermi_velocity_1e5_m_per_s": 2.22, "resistivity_times_mean_free_path_1e-16_ohm_m2": 44.9, "lowest_plasma_frequency_eV": 1.23, "highest_plasma_frequency_eV": 2.07, "resistivity_times_mean_free_path_along_best_axis_1e-16_ohm_m2": 29.5, "resistivity_times_mean_free_path_along_worst_axis_1e-16_ohm_m2": 67.8}, "structure": {"cell": {"a": 7.578, "b": 13.095, "c": 7.75, "beta": 109.07}, "sites": [["Tl", "2a", 0, 0, 0], ["Tl", "4g", 0, 0.3302, 0], ["Sr", "4h", 0, 0.1651, 0.5], ["Ce", "2d", 0, 0.5, 0.5], ["Se", "4i", 0.2676, 0, 0.7294], ["Se", "8j", 0.2291, 0.345, 0.7221]], "relaxed_in": "r²SCAN+rVV10", "starting_structure": "a calculated one from the Alexandria database"}, "ground_state": {"method": "r²SCAN+rVV10", "program": "dft", "energy_above_hull_meV_per_atom": 66, "magnetic_order": "none"}, "notes_on_the_results": {"notes": ["The plasma frequency is 2.07 eV at 17° from the normal to the ab plane, 1.43 at 17° from a and 1.23 along b, with a root mean square of 1.62. On their own k-mesh, these sums have 0.61 states per eV and atom at the Fermi level.", "The resistivity times λ is 29.5 × 10⁻¹⁶ Ω m² at 18° from the normal to the ab plane, 55.0 at 18° from a and 67.8 along b, with a harmonic mean of 44.9.", "The remaining notes are on the crystal's structure and ground state.", "The ground state's Fermi level lies about 0.4 eV below a gap of about 0.4 eV, with 1 hole between them for every 12 atoms."]}, "run_times": {"this_property": ["r²SCAN+rVV10 single point with band energies, 5 runs (12 atoms, 135 k-points): from 18 s (bands at 68 k-points) to 50 s (bands at 320 k-points) on 16 vCPUs (Intel Xeon), summing to 2.7 min.", "BoltzTraP2, band interpolation and Boltzmann transport, 3 runs (12 atoms, 3 bands): from 2 s (68 irreducible k-points) to 2 s (476 irreducible k-points) on 4 vCPUs (Intel Xeon), summing to 6 s.", "Together these used 44 vCPU-minutes."]}}